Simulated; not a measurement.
{"formula": "TlIn3Br8", "space_group": "C2/m", "property": "orbital make-up of the electronic states", "method": {"name": "r²SCAN+rVV10, with Löwdin's projections of the states", "program": "our DFT code", "known_error": "In our tests on 61 crystals, our DFT code and VASP agreed within 0.05 eV on a centre and 1 point on a share nine times in ten, but another choice of orbitals often changes a share by 10 to 60% of itself, and typically moves a centre by 0.1 eV, or by 0.3 for an early metal's d and 0.7 for a metal's p."}, "notes": ["Our DFT code projects the states on free atoms' orbitals, made orthogonal by Löwdin's method, and our own script averages over energy, so counts and shares are approximate.", "A shell's centre is the mean energy of the middle 80% of its filled states, over all its element's atoms, and its marks are the means around their 10% and 90% points. Its count includes its share of the bonds, so a formally empty shell has one too.", "Energies are from the valence-band top, and states are counted down to −17 eV. A shell may have gaps between its marks, so its centre is a mean and needn't be a level. Weight in a distant band can pull a mark far out, and the centre too.", "The shares of the highest filled and the lowest empty state are means over any states that are degenerate with them. Those within 0.3 eV can differ, since a flatter band nearby can outweigh that state.", "The rest of the states lies in shells that aren't named, such as most elements' outer s, or in no orbital, as between the atoms.", "These states are calculated without spin–orbit coupling, which would split Br 4p, In 5p and Tl 6p.", "The remaining notes are on the crystal's structure and ground state.", "Without spin–orbit coupling, the gap in r²SCAN+rVV10 of a halide of Tl or Pb is typically about 10% too narrow."], "caution": "The crystal's structure or ground state is in some doubt; see the notes after the results.", "values": {"filled_shells": {"Tl 6s": {"electrons_per_atom": 2.0, "centre_eV": -3.64, "lower_mark_eV": -4.8, "upper_mark_eV": -0.7}, "Tl 6p": {"electrons_per_atom": 0.7, "centre_eV": null, "lower_mark_eV": null, "upper_mark_eV": -1.3}, "In 5s": {"electrons_per_atom": 1.3, "centre_eV": -3.71, "lower_mark_eV": -9.7, "upper_mark_eV": -0.1}, "In 5p": {"electrons_per_atom": 1.2, "centre_eV": null, "lower_mark_eV": null, "upper_mark_eV": -1.8}, "Br 4p": {"electrons_per_atom": 5.3, "centre_eV": -1.86, "lower_mark_eV": -3.8, "upper_mark_eV": -0.9}}, "shares_within_0.3_eV_of_the_valence_band_top_percent": {"Br 4p": 55, "In 5s": 42, "In 5p": 1, "Tl 6s": 1, "the rest": 1}, "shares_within_0.3_eV_of_the_conduction_band_bottom_percent": {"In 5s": 41, "Br 4p": 33, "In 5p": 10, "Tl 6p": 7, "the rest": 8}, "shares_of_the_highest_filled_state_percent": {"Br 4p": 58, "In 5s": 39, "Tl 6s": 1, "In 5p": 1, "the rest": 1}, "shares_of_the_lowest_empty_state_percent": {"In 5s": 41, "Br 4p": 31, "In 5p": 10, "Tl 6p": 9, "the rest": 8}}, "structure": {"cell": {"a": 10.476, "b": 7.847, "c": 10.732, "beta": 89.94}, "sites": [["Tl", "2a", 0, 0, 0], ["In", "2c", 0, 0, 0.5], ["In", "4i", 0.4305, 0, 0.2506], ["Br", "4i", 0.314, 0, 0.4556], ["Br", "4i", 0.3165, 0, 0.0445], ["Br", "8j", 0.071, 0.2372, 0.251]], "relaxed_in": "r²SCAN+rVV10", "starting_structure": "a calculated one from the Alexandria database"}, "ground_state": {"method": "r²SCAN+rVV10", "program": "our DFT code", "energy_above_hull_meV_per_atom": 65, "magnetic_order": "none"}, "notes_on_the_results": {"notes": ["Part of Tl 6p lies far down, among the s bands, which pull its lower mark down to −14.4 eV, and can pull its centre too, which comes out at −4.03 eV, so neither is given as a value.", "Part of In 5p lies far down, among the s bands, which pull its lower mark down to −14.6 eV, and can pull its centre too, which comes out at −5.62 eV, so neither is given as a value.", "The remaining notes are on the crystal's structure and ground state.", "The crystal's relaxation moved far from the starting structure."]}, "run_times": {"this_property": ["Our DFT code, r²SCAN+rVV10 single point with density of states (12 atoms, 48 k-points, 486-point k-mesh for the density of states): 66 s on 16 vCPUs (Intel Xeon)."]}}